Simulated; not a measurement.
{"formula": "CoFe2Br8", "space_group": "C2/m", "property": "relaxed structure and formation energy", "method": {"name": "r²SCAN+U+rVV10 (U = 2.3 eV on Co and 2.5 eV on Fe)", "program": "dft", "known_error": "On oxides and halides with a U in our tests, it missed measured formation enthalpies by 0.03 eV per atom and volumes by 2% on average. Its competing phases and elements may have used any of our builds. Put on one zero, their energies agreed within 0.13 meV per atom in nine of ten, but about one magnetic run in fifty ended in another state."}, "notes": ["A learned potential took the relaxation's first steps, and DFT finished it. No distortion of lower symmetry was looked for, except any that an order of spins or orbitals brings, so the crystal may be unstable against one.", "The hull is built from a list of measured and predicted phases of these elements, in the same method. Most of those were relaxed by a learned potential and then loosely by DFT, which in a few left the potential's cell as it was.", "The energies of the metals with a U, and of O₂, F₂ and Cl₂, each have a shift that is fitted to measured formation enthalpies.", "A label such as Br1 counts that element's sites, in the structure's order.", "The formation energy is relative to Co's fitted energy, Fe's fitted energy and solid Br₂.", "Our list of phases has no other structure of this formula, so none was compared.", "Its gap is called direct or indirect in the zone of the magnetic cell, which is twice as large as the crystal's primitive cell and folds its bands.", "In our tests on five chlorides and bromides, the gap in r²SCAN with a U was up to 1.5 eV too narrow.", "r²SCAN+U+rVV10 can choose the wrong magnetic order, or give one to a crystal that really has none."], "caution": "Some of these results are doubtful; see the notes after them.", "values": {"formation_energy_eV_per_atom": -0.612, "energy_above_hull_meV_per_atom": 52, "band_gap_eV": 2.0, "gap_is_direct": false, "least_direct_gap_eV": 2.07, "density_g_per_cm3": 4.13, "volume_Å3_per_atom": 29.59, "magnetic_order": "antiferromagnetic", "kind_of_order_is_decided_in_this_method": true, "net_moment_μB_per_formula_unit": 0.0, "dimensions_of_bonding": 1, "is_polar": false, "nearest_neighbours_Å": {"Fe–Br": 2.29, "Co–Br": 2.59}, "neighbours": {"Co": "6 Br (4 at 2.59 and 2 at 2.64 Å) [CoBr₆ octahedron]", "Fe": "4 Br (1 at 2.29, 1 at 2.37 and 2 at 2.39 Å) [FeBr₄ tetrahedron, angles 99 to 113°]", "Br1": "1 Fe at 2.37 Å and 1 Co at 2.64 Å (Fe–Br–Co 124°)", "Br2": "1 Fe at 2.29 Å", "Br3": "1 Fe at 2.39 Å and 1 Co at 2.59 Å (Fe–Br–Co 85°)"}, "shortest_distances_of_other_pairs_Å": {"Co–Fe": 3.37}, "lowest_mixture_of_other_formulas": [{"formula": "FeBr3", "space_group": "R-3", "share_of_atoms": 0.727, "formation_energy_eV_per_atom": -0.658, "structure_is_from": "the Materials Project"}, {"formula": "CoBr2", "space_group": "P-3m1", "share_of_atoms": 0.273, "formation_energy_eV_per_atom": -0.679, "structure_is_from": "the Materials Project"}], "energy_above_that_mixture_meV_per_atom": 52}, "structure": {"cell": {"a": 13.23, "b": 7.845, "c": 6.278, "beta": 87.6}, "sites": [["Co", "2a", 0, 0, 0], ["Fe", "4i", 0.1728, 0, 0.3805], ["Br", "4i", 0.168, 0, 0.7578], ["Br", "4i", 0.3402, 0, 0.2697], ["Br", "8j", 0.0814, 0.2313, 0.2336]], "relaxed_in": "r²SCAN+U+rVV10 (U = 2.3 eV on Co and 2.5 eV on Fe)", "before_relaxation": {"source": "a calculated one from the Open Quantum Materials Database", "space_group": "C2/m", "cell": {"a": 13.966, "b": 8.587, "c": 6.238, "beta": 93.35}, "sites": [["Co", "2a", 0, 0, 0], ["Fe", "4i", 0.163, 0, 0.4073], ["Br", "4i", 0.1498, 0, 0.7812], ["Br", "4i", 0.3235, 0, 0.3443], ["Br", "8j", 0.0732, 0.2045, 0.2238]]}}, "notes_on_the_results": {"notes": ["The crystal's relaxation moved far from the starting structure.", "Through its 6 Br, Co shares edges with 2 Fe, and corners with 2 Fe. Through its 4 Br, Fe shares an edge with 1 Co, and a corner with 1 Co.", "The strongest bonds, judged by their lengths, form chains, and the shortest contact between those is Br–Br at 3.82 Å.", "Occupations of the d shells' natural orbitals, out of 1 for each spin, with U = 2.3 eV on Co and 2.5 eV on Fe: Co, majority 1.00 × 4, 0.99 and minority 1.00, 0.98, 0.17, 0.14, 0.04; Fe, majority 1.00 × 5 and minority 0.29 × 2, 0.25, 0.14, 0.10.", "The electrons with a U may settle in several states, and this is the lowest that a search found in this cell."]}, "run_times": {"relaxation_and_ground_state": ["The learned potential PET-OMat, first guess at the structure, which DFT may not use (11 atoms): 11 s on 4 vCPUs (Intel Xeon).", "r²SCAN+U+rVV10 single point, 11 runs (11 atoms): from 6 s (24 k-points, light settings) to 20 s (24 k-points, spin-polarised) on 4 vCPUs (Intel Xeon), summing to 2.3 min.", "r²SCAN+U+rVV10 single point, 18 runs (spin-polarised, light settings): from 4 s (22 atoms, 12 k-points) to 93 s (22 atoms, 18 k-points) on 16 vCPUs, summing to 4.0 min.", "r²SCAN+U+rVV10 search for the lowest filling of the orbitals, 2 runs (9 k-points, spin-polarised, light settings): 62 s (22 atoms) and 1.8 min (11 atoms) on 4 vCPUs (Intel Xeon).", "r²SCAN+U+rVV10 relaxation, 5 runs (spin-polarised): from 8 s (11 atoms, 30 k-points, 2 steps) to 24 s (22 atoms, 60 k-points, 2 steps) on 16 vCPUs, summing to 71 s.", "r²SCAN+U+rVV10 single point with band energies, 3 runs (22 atoms, 60 k-points, spin-polarised): from 10 s (bands at 11 k-points) to 38 s (bands at 46 k-points) on 16 vCPUs, summing to 79 s.", "Together these used 2.1 vCPU-hours."]}}